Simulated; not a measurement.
{"formula": "K4TlMn3Br12", "space_group": "Im-3m", "property": "electric field gradients and quadrupole couplings", "method": {"name": "r²SCAN+U+rVV10 (U = 1.7 eV on Mn)", "program": "dft", "known_error": "In our tests on 74 crystals, none a known magnet or with a U, 83 quadrupole couplings lay typically 10% from the measured ones, but small ones can be far off, and in four salts with nearly degenerate d orbitals Fe's Mössbauer splittings were mostly 1.6 to 3 times too large."}, "notes": ["The gradients are for atoms at rest. Vzz is the tensor's principal value of largest size. A coupling is the size of eQVzz/h, for the isotope's tabulated quadrupole moment Q (Stone, IAEA, INDC(NDS)-0833, 2021). A site's number counts its element's sites in the structure's order.", "Spin–orbit coupling is left out, which can move the gradients at and beside Tl. In our tests it moved some heavy elements' by next to nothing, and Bi's in Bi₂Se₃ by over half.", "The gradients are those of the magnetic state, whose order, uneven filling of the orbitals or slight distortion can give a site a gradient or an asymmetry that the structure's symmetry forbids. Where it makes a site's atoms differ, the largest is given. An NQR line leaves out the hyperfine field of that order, which would split it.", "The remaining notes are on the crystal's structure and ground state.", "In our tests on five chlorides and bromides, the gap in r²SCAN with a U was up to 1.5 eV too narrow.", "r²SCAN+U+rVV10 can choose the wrong magnetic order, or give one to a crystal that really has none."], "caution": "The crystal's structure or ground state is in some doubt; see the notes after the results.", "structure": {"cell": {"a": 10.815}, "sites": [["K", "8c", 0.25, 0.25, 0.25], ["Tl", "2a", 0, 0, 0], ["Mn", "6b", 0, 0.5, 0.5], ["Br", "12d", 0.25, 0, 0.5], ["Br", "12e", 0.264, 0, 0]], "relaxed_in": "r²SCAN+U+rVV10 (U = 1.7 eV on Mn)", "starting_structure": "a calculated one from the Alexandria database"}, "values": {"sites": {"K": {"Vzz_1e21_V_per_m2": 0.24, "asymmetry": 0.0, "isotope": "39K", "quadrupole_coupling_size_MHz": 0.355, "highest_NQR_line_MHz": 0.178}, "Tl": {"Vzz_1e21_V_per_m2": 0.0}, "Mn": {"Vzz_1e21_V_per_m2": -2.46, "asymmetry": 0.0, "isotope": "55Mn", "quadrupole_coupling_size_MHz": 19.6, "highest_NQR_line_MHz": 5.89}, "Br1": {"Vzz_1e21_V_per_m2": 21.4, "asymmetry": 0.0, "Vzz_axis": "along ⟨100⟩ (towards a neighbouring Mn)", "isotope": "79Br", "quadrupole_coupling_size_MHz": 159, "highest_NQR_line_MHz": 79.7}, "Br2": {"Vzz_1e21_V_per_m2": 25.0, "asymmetry": 0.0, "Vzz_axis": "along ⟨100⟩ (along its bonds to Mn and Tl)", "isotope": "79Br", "quadrupole_coupling_size_MHz": 187, "highest_NQR_line_MHz": 93.3}}}, "ground_state": {"method": "r²SCAN+U+rVV10", "program": "dft", "energy_above_hull_meV_per_atom": 85, "magnetic_order": "antiferromagnetic"}, "notes_on_the_results": {"notes": ["By Löwdin's projections, Br1's p orbital along the axis of Vzz holds 1.79 electrons, and the two across it 1.95 each on average; Br2's p orbital along the axis of Vzz holds 1.68 electrons, and the two across it 1.94 each on average. These counts move charge from anions to cations, so they compare only between sites with like neighbours, and to about 0.03 electron. In our tests such counts followed large changes of a gradient, but not always those of about 10%.", "The remaining notes are on the crystal's structure and ground state.", "The electrons with a U may settle in several states, and this is the lowest that a search found in this cell.", "The ground state's band edges weren't searched for again with spin–orbit coupling, so its gap with that may be too wide."]}, "run_times": {"this_property": ["r²SCAN+U+rVV10 single point with electric field gradients (40 atoms, 32 k-points, spin-polarised): 44 s on 16 vCPUs (Intel Xeon).", "r²SCAN+U+rVV10 single point (40 atoms, 32 k-points, spin-polarised): 56 s on 16 vCPUs (Intel Xeon).", "Together these used 27 vCPU-minutes."]}}